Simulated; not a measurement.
{"formula": "ErTc2", "space_group": "P6_3/mmc", "property": "Bader charges", "method": {"name": "r²SCAN, with Bader's analysis of the density", "program": "our DFT code", "known_error": "In our tests on ten compounds of lanthanides with 4f in the core, our DFT code's charge on the lanthanide was 0.03 to 0.08 e higher than VASP's, and no other element's differed by more."}, "notes": ["A Bader charge is not an oxidation state: in a salt it's usually smaller, and in an alloy it also counts how the atoms share the space.", "Our own script averages the atoms' charges, and gives any maximum of the density on a bond between two like atoms of a non-metal or metalloid to those atoms.", "Electrons between the atoms, as in an electride, count as an atom's unless the density has a maximum there.", "The remaining notes are on the crystal's structure and ground state.", "Er is calculated as trivalent, with its 4f electrons held in the core, so their moment and levels are left out. Its PAW file is pslibrary's, regenerated with an added f projector that was set by agreement with VASP."], "values": {"mean_charges_e": {"Er": 1.45, "Tc": -0.73}, "mean_basin_volumes_Å3": {"Er": 14.9, "Tc": 19.5}}, "structure": {"cell": {"a": 5.314, "c": 8.801}, "sites": [["Er", "4f", "1/3", "2/3", 0.0629], ["Tc", "2a", 0, 0, 0], ["Tc", "6h", 0.8285, 0.657, 0.25]], "relaxed_in": "r²SCAN", "starting_structure": "a calculated one from the Materials Project"}, "ground_state": {"method": "r²SCAN", "program": "our DFT code", "energy_above_hull_meV_per_atom": 0, "magnetic_order_without_4f_moments": "none"}, "run_times": {"this_property": ["Our DFT code, r²SCAN single point with Bader charges (12 atoms, 600 k-points): 42 s on 4 vCPUs (AMD EPYC)."]}}